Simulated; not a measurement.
{"formula": "NiCuSi", "space_group": "P2_1/m", "property": "optical response and colour of a metal", "method": {"name": "r²SCAN", "program": "dft", "known_error": "In our tests on 21 metals, its reflectance near 633 nm missed the measured one by 4 percentage points in the median, but by 19 to 28 in copper, TiN and AuAl₂, and in an earlier test by 38 in VN."}, "notes": ["The spectrum is that of independent particles, without local fields or spin–orbit coupling. The free electrons' damping isn't calculated, but taken as 0.1 eV. The transitions between bands are smeared by 0.1 eV, and their lifetimes, which would smooth peaks and dips, are left out.", "A reflectance is a flat surface's at normal incidence, and the colour is that of its mirror reflection in daylight. They and ε are means over polarisations. The film is free-standing and has that mean ε, and the sunlight is AM1.5G. The sphere is far smaller than the wavelength, and a value for a range is a mean over photon energy.", "r²SCAN puts the filled d bands of Cu too high, so any transitions from them begin too low, in a true metal by some tenths of an eV.", "The lowest plasmon is taken as the first energy at which ε₁ rises through zero with an ε₂ under 2, or under 5 if that zero is sharp. The strongest peak of energy loss can lie far higher. Over 8 eV ε₁ often grazes zero, so the plasmon can be many eV wide, and another zero could have counted. Its energy hasn't been tested against measurement."], "structure": {"cell": {"a": 3.666, "b": 3.521, "c": 5.543, "beta": 100.43}, "sites": [["Ni", "2e", 0.2478, 0.25, 0.0007], ["Cu", "2e", 0.6585, 0.25, 0.6603], ["Si", "2e", 0.8211, 0.25, 0.2707]], "relaxed_in": "r²SCAN", "starting_structure": "a calculated one from the Alexandria database"}, "values": {"unscreened_plasma_energy_of_free_electrons_eV": 6.02, "least_unscreened_plasma_energy_over_polarisations_eV": 5.28, "polarisation_of_plasmon_and_onset": "in the direction in which the crystal conducts best", "lowest_plasmon_eV": 18.71, "interband_onset_eV": null, "reflectance_percent": {"450 nm": 50, "550 nm": 57, "633 nm": 62, "650 nm": 63}, "permittivity_at_633_nm": {"ε1": -9.0, "ε2": 15}, "interband_ε2": {"0.5 eV": 49, "0.75 eV": 36, "1 eV": 34, "1.25 eV": 37, "1.5 eV": 27, "2 eV": 14, "3 eV": 10, "5 eV": 9.2}, "plasmonic_quality_−ε1/ε2_at_633_nm": 0.59, "colour_CIELAB": {"L*": 80, "a*": 1, "b*": 7, "C*": 7}, "sunlight_absorbed_by_an_opaque_piece_percent": 34, "daylight_through_a_10_nm_film_percent": 30, "width_of_hyperbolic_range_eV": 0.0, "absorption_of_a_small_sphere_in_water_um2_per_um3": {"400 to 700 nm": 20, "700 to 1350 nm": 4.4}, "mean_interband_ε2_from_800_to_2500_nm": 36}, "ground_state": {"method": "r²SCAN", "program": "dft", "energy_above_hull_meV_per_atom": 98, "magnetic_order": "none"}, "notes_on_the_results": {"notes": ["The free electrons' plasma energy is 6.02 eV (6.7 at 32° from a, 6.0 along b and 5.3 at 43° from c). The plasmon is given for light polarised in the direction in which the crystal conducts best. That polarisation's ε₁ first rises through zero at 2.57 eV, but with an ε₂ of 12 that is too damped to count as a plasmon. The lowest zero that is sharp, or has little loss, is the plasmon at 18.71 eV.", "For light polarised in the direction in which the crystal conducts best, the ε₂ of the transitions between bands is already over 1 at 0.3 eV, the lowest energy that is looked at, so no onset is given. A clear window, in which it stays under 1 just above the plasmon, is looked for only where the plasmon lies under 5 eV.", "At 633 nm, by axis, ε is −18 + 16i at 36° from c, −4.9 + 17i along b and −3.9 + 12i at 25° from a. Depending on the polarisation, the reflectance runs from 53 to 75%, a contrast of 22 points.", "The absorption of a small sphere of it in water has no strong, clear peak between 0.5 and 5 eV, but rises to 51 μm² per μm³ by 5 eV. The sphere's plasmon needs ε₁ near −3.5 and a small ε₂.", "From 2.51 eV to 3.56 eV, ε₁ is negative for one polarisation and positive for another, and that is the widest of several such stretches. But to count as hyperbolic it has to be larger in size than ε₂ in both, and no such range is 0.05 eV wide. Within that stretch it comes nearest at 2.88 eV, where ε is −5.0 + 8.6i at 35° from a and 2.8 + 12i at 24° from c."]}, "run_times": {"this_property": ["r²SCAN single point with independent-particle optics (6 atoms, 792 k-points, 77 bands, k·p interpolation between the k-points): 2.5 min on 4 vCPUs (Intel Xeon)."]}}